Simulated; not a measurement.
{"formula": "Y2RhSe", "space_group": "Cmcm", "property": "orbital make-up of the electronic states", "method": {"name": "r²SCAN, with Löwdin's projections of the states", "program": "our DFT code", "known_error": "In our tests on 61 crystals, our DFT code and VASP agreed within 0.05 eV on a centre and 1 point on a share nine times in ten, but another choice of orbitals often changes a share by 10 to 60% of itself, and typically moves a centre by 0.1 eV, or by 0.3 for an early metal's d and 0.7 for a metal's p."}, "notes": ["Our DFT code projects the states on free atoms' orbitals, made orthogonal by Löwdin's method, and our own script averages over energy, so counts and shares are approximate.", "A shell's centre is the mean energy of the middle 80% of its filled states, over all its element's atoms, and its marks are the means around their 10% and 90% points. Its count includes its share of the bonds, so a formally empty shell has one too.", "Energies are from the Fermi level, and states are counted down to −12 eV, or −17 for Y 4d and Se 4p. A shell may have gaps between its marks, so its centre is a mean and needn't be a level. Weight in a distant band can pull a mark far out, and the centre too.", "Densities of states are of both spins, and are converged to about 5%, except beside narrow peaks and in dips. Those at the Fermi level are averaged over about 0.1 eV, so beside a steep edge they take in its tail.", "The rest of the states lies in shells that aren't named, such as most elements' outer s, or in no orbital, as between the atoms. Most metals' empty p shells aren't projected on, so their neighbours' counts and shares take in part of that weight.", "The d shell of Y is wide enough to take in part of the neighbours' states, so its weight in the filled states and at the Fermi level can be too high.", "These states are calculated without spin–orbit coupling, which would split Se 4p."], "values": {"filled_shells": {"Y 4d": {"electrons_per_atom": 2.0, "centre_eV": -2.88, "lower_mark_eV": -7.1, "upper_mark_eV": -0.4}, "Rh 4d": {"electrons_per_atom": 8.4, "centre_eV": -2.4, "lower_mark_eV": -3.4, "upper_mark_eV": -1.4}, "Se 4p": {"electrons_per_atom": 4.7, "centre_eV": -4.72, "lower_mark_eV": -5.9, "upper_mark_eV": -3.4}}, "states_at_the_fermi_level_per_eV_per_atom": 0.63, "mean_states_per_eV_per_atom_in_ranges_from_the_fermi_level": {"−1.5 to 0 eV": 0.48, "−0.3 to 0 eV": 0.5, "0 to 0.3 eV": 0.7, "0 to 1.5 eV": 0.61}, "shares_at_the_fermi_level_percent": {"Y 4d": 64, "Rh 4d": 14, "Se 4p": 3, "the rest": 18}, "states_at_the_fermi_level_per_eV_per_atom_of_its_element": {"Y 4d": 0.81, "Rh 4d": 0.36, "Se 4p": 0.085}}, "structure": {"cell": {"a": 3.927, "b": 22.395, "c": 4.173}, "sites": [["Y", "4c", 0, 0.0613, 0.25], ["Y", "4c", 0, 0.3292, 0.25], ["Rh", "4c", 0, 0.4551, 0.25], ["Se", "4c", 0, 0.1936, 0.25]], "relaxed_in": "r²SCAN", "starting_structure": "a calculated one from the Alexandria database"}, "ground_state": {"method": "r²SCAN", "program": "our DFT code", "energy_above_hull_meV_per_atom": 24, "magnetic_order": "none"}, "notes_on_the_results": {"notes": ["Within 1.5 eV of the Fermi level the density of states, per eV and atom and averaged over about 0.1 eV, is highest (1.42) at the lower end of that range. Within 1.5 eV of the Fermi level it is lowest (0.097) at −0.75 eV."]}, "run_times": {"this_property": ["Our DFT code, r²SCAN single point with density of states (8 atoms, 9×9×9 k-mesh, 4,624-point k-mesh for the density of states): 57 s on 16 vCPUs (AMD EPYC)."]}}